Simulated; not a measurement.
{"material": "C2/m NbTe₂(20-1) on Fm-3m TaC(100)", "family": "joints between two conductors", "design": {"substrate": "TaC", "film": "NbTe2", "fit": 1}, "method": "One abrupt interface between two stoichiometric slabs in vacuum, at 0 K, with the film strained to the substrate. Each crystal was relaxed beforehand in r²SCAN+rVV10 in VASP. The learned potential PET-MAD ranked its faces and endings, and with D3 chose the arrangement, and but for a ferromagnet set the film's thinning and inner displacements and each slab's far face, which DFT holds as they are. r²SCAN+rVV10 in our DFT code (PAW, 480 eV, dipole correction) relaxed up to 6 Å on each side of the interface, and the same atoms of each slab alone, for up to three pairs of endings. The values are those of the pair with the highest work of separation less what its two cuts cost in the potential.", "check_against_measurements": {"summary": "The works were compared with published values for 30 pairs. The 6 pairs of solid elements, whose values rest on estimated surface energies, were 0.27 J/m² off (root mean square), but the 24 of a metal on a carbide, nitride or boride, mostly measured as liquid drops and then raised by 28% (the median by which the solid metals' calculated surface energies exceed their liquids' measured surface tensions), were 1.3 J/m² too high on average, and their differences hardly beat predicting none (1.15 against 1.26 J/m²). The work functions of 41 faces, nearly all of elements, were 0.31 eV off, and 0.11 eV too low on average. Works between other compounds, and the distance, are unchecked. About a fifth of the library was added after this comparison: most of its magnets, ordered alloys and semimetals, every crystal of over 24 atoms, and those with Pr, Nd or a noble gas.", "properties": {"work of separation": {"bar": "missed, with an error in a change of 1.18 J/m², against a bar of 0.45 and 1.44 for predicting no change", "least_change_taken_as_resolved": "1.45 J/m²"}, "contact potential": {"bar": "missed, with an error in a change of 0.41 eV, against a bar of 0.30 and 0.82 for predicting no change", "least_change_taken_as_resolved": "0.45 eV"}}}, "warnings": ["Nothing tests whether the two crystals would react, or whether this interface could be grown. Other faces, endings or oxygen contents can give very different values."], "substrate": {"formula": "TaC", "space_group": "Fm-3m", "lattice_lengths_A": [4.455, 4.455, 4.455], "face": "(100)", "cells_in_the_ending": 1, "outer_planes_before_relaxing": "TaC, TaC at 2.2 Å", "bare_work_function_eV": 3.63}, "film": {"formula": "NbTe2", "space_group": "C2/m", "lattice_lengths_A": [14.805, 3.678, 9.427], "face": "(20-1)", "cells_in_the_ending": 1, "outer_planes_before_relaxing": "Te₂, Te at 0.6 Å, Nb₃ at 2.0 Å", "bare_work_function_eV": 4.93}, "fit": "2 cells of NbTe₂(20-1) on 7 of TaC(100), with [010] along [01-3], in 69.5 Å² and 120 atoms; the film is strained by +1.9% and −4.8% in the plane and +1.9% along its normal", "values": {"work_of_separation_J_per_m2": 1.05, "shortest_distance_across_A": 2.95, "contact_potential_eV": 1.3}, "standard_errors": {}, "definitions": {"work_of_separation_J_per_m2": "The energy to part the interface into two relaxed slabs, with the film still strained.", "shortest_distance_across_A": "The shortest distance between an atom of the substrate and one of the film.", "contact_potential_eV": "The film's work function less the substrate's, on the bare faces that join."}, "search": ["the learned potential PET-MAD, with D3's dispersion, relaxed 32 placings, and has a work of separation of 1.05 J/m² for this one", "TaC ends, before relaxing and in one cell of its face, in TaC, TaC at 2.2 Å", "NbTe₂ ends, before relaxing and in one cell of its face, in Te₂, Te at 0.6 Å, Nb₃ at 2.0 Å"], "other_endings": [], "bonding": "shortest distance across 2.95 Å (Te–Ta, the film's atom first); contacts within 1.17 times their covalent radii and 0.7 Å of both atoms' shortest: Te–Ta 7.2 per nm² at 2.95–3.21 Å", "structure": {"cell_A": [[3.15, 6.301, 0.0], [-9.451, 3.15, 0.0], [0.0, 0.0, 38.4]], "symbols": "Ta C Ta C Ta C Ta C Ta C Ta C Ta C Ta C Ta C Ta C Ta C Ta C Ta C Ta C Ta C Ta C Ta C Ta C Ta C Ta C Ta C Ta C Ta C Ta C Ta C Ta C Ta C Ta C Ta C Ta C Ta C Ta C Ta C Ta C Ta C Ta C Ta C Ta C Ta C Ta C Ta C Ta C Te Te Te Nb Nb Nb Te Te Te Te Te Te Nb Nb Nb Te Te Te Te Te Te Nb Nb Nb Te Te Te Te Te Te Nb Nb Nb Te Te Te", "substrate_atoms": 84, "positions_from_the_learned_potential_A": [[-4.72, 4.73, 7.05], [-6.3, 6.3, 6.82], [-6.3, 3.15, 9.18], [-4.72, 4.73, 9.1], [-4.73, 4.73, 11.36], [-3.15, 3.15, 11.36], [-6.3, 3.15, 13.6], [-4.72, 4.72, 13.55], [-4.73, 4.75, 15.76], [-6.28, 3.14, 15.83], [-6.25, 3.14, 17.93], [-4.73, 4.73, 18.04], [-4.72, 7.88, 7.05], [-9.45, 3.15, 6.82], [-6.3, 6.3, 9.18], [-4.72, 7.88, 9.1], [-4.73, 7.88, 11.36], [-3.15, 6.3, 11.36], [-6.3, 6.3, 13.6], [-4.73, 7.87, 13.56], [-4.73, 7.87, 15.77], [-6.32, 6.3, 15.82], [-6.34, 6.3, 17.93], [-4.73, 7.87, 18.07], [-1.57, 4.73, 7.05], [-3.15, 6.3, 6.82], [-3.15, 3.15, 9.18], [-1.57, 4.73, 9.1], [-1.58, 4.73, 11.36], [-0.0, 3.15, 11.36], [-3.14, 3.15, 13.61], [-1.57, 4.72, 13.56], [-1.57, 4.77, 15.77], [-3.15, 3.14, 15.83], [-3.13, 3.14, 17.89], [-1.58, 4.72, 18.09], [-4.72, 1.58, 7.05], [-6.3, 3.15, 6.82], [-3.15, 6.3, 9.18], [-4.72, 1.58, 9.1], [-1.58, 7.88, 11.36], [-0.0, 6.3, 11.36], [-3.15, 6.29, 13.6], [-1.57, 7.88, 13.56], [-1.58, 7.84, 15.78], [-3.16, 6.3, 15.82], [-3.17, 6.29, 17.94], [-1.56, 7.86, 18.09], [-7.87, 4.73, 7.05], [0.0, 3.15, 6.82], [-9.45, 3.15, 9.18], [-7.88, 4.73, 9.1], [-7.88, 4.73, 11.36], [-6.3, 3.15, 11.36], [3.15, 6.3, 13.6], [-7.88, 4.72, 13.55], [-7.86, 4.7, 15.76], [-9.44, 3.15, 15.82], [-9.42, 3.16, 17.94], [-7.87, 4.71, 18.04], [1.58, 4.73, 7.05], [0.0, 6.3, 6.82], [0.0, 3.15, 9.18], [1.58, 4.73, 9.1], [1.58, 4.73, 11.36], [-6.3, 6.3, 11.36], [-0.0, 3.15, 13.61], [1.57, 4.72, 13.56], [1.59, 4.76, 15.77], [-0.01, 3.15, 15.83], [-0.03, 3.15, 17.89], [1.56, 4.73, 18.08], [-1.57, 1.58, 7.05], [-3.15, 3.15, 6.82], [0.0, 6.3, 9.18], [-1.57, 1.58, 9.1], [-1.58, 1.58, 11.36], [3.15, 6.3, 11.36], [0.0, 6.3, 13.61], [-1.58, 1.57, 13.56], [-1.58, 1.52, 15.77], [0.0, 6.3, 15.85], [0.0, 6.3, 17.98], [-1.57, 1.57, 18.1], [-5.88, 7.33, 31.58], [0.04, 4.13, 31.54], [-2.14, 7.33, 31.07], [-6.01, 5.42, 29.62], [1.76, 5.23, 29.58], [-1.48, 5.01, 29.53], [-3.78, 6.25, 28.12], [-7.56, 6.33, 27.64], [-0.04, 6.25, 27.59], [-2.04, 7.41, 24.76], [-5.54, 7.3, 24.75], [0.13, 4.23, 24.29], [-2.09, 5.5, 22.84], [-5.37, 5.29, 22.78], [2.33, 4.99, 22.77], [0.08, 6.27, 21.14], [-3.61, 6.34, 20.84], [-7.13, 6.29, 20.8], [-7.46, 4.18, 31.58], [-1.53, 0.98, 31.54], [-3.72, 4.18, 31.07], [-4.44, 8.57, 29.62], [0.18, 2.08, 29.58], [-3.06, 1.86, 29.53], [-5.36, 3.1, 28.12], [-9.13, 3.18, 27.64], [-1.62, 3.1, 27.59], [-3.57, 4.2, 24.71], [-7.11, 4.15, 24.7], [-1.45, 1.07, 24.19], [-3.75, 2.25, 22.76], [-3.89, 8.37, 22.76], [0.82, 1.98, 22.73], [-1.5, 3.16, 21.31], [-5.36, 3.22, 20.84], [-8.92, 3.18, 20.85]], "relaxed_positions_A": [[-4.72, 4.73, 7.05], [-6.3, 6.3, 6.82], [-6.3, 3.15, 9.18], [-4.72, 4.73, 9.1], [-4.73, 4.73, 11.36], [-3.15, 3.15, 11.36], [-6.3, 3.15, 13.6], [-4.72, 4.72, 13.56], [-4.73, 4.74, 15.78], [-6.3, 3.15, 15.81], [-6.26, 3.15, 17.95], [-4.73, 4.73, 18.04], [-4.72, 7.88, 7.05], [-9.45, 3.15, 6.82], [-6.3, 6.3, 9.18], [-4.72, 7.88, 9.1], [-4.73, 7.88, 11.36], [-3.15, 6.3, 11.36], [-6.3, 6.3, 13.6], [-4.73, 7.88, 13.56], [-4.73, 7.87, 15.79], [-6.3, 6.3, 15.81], [-6.35, 6.31, 17.94], [-4.72, 7.88, 18.04], [-1.57, 4.73, 7.05], [-3.15, 6.3, 6.82], [-3.15, 3.15, 9.18], [-1.57, 4.73, 9.1], [-1.58, 4.73, 11.36], [0.0, 3.15, 11.36], [-3.15, 3.15, 13.61], [-1.57, 4.73, 13.56], [-1.57, 4.75, 15.78], [-3.15, 3.15, 15.83], [-3.12, 3.14, 17.92], [-1.58, 4.73, 18.06], [-4.72, 1.58, 7.05], [-6.3, 3.15, 6.82], [-3.15, 6.3, 9.18], [-4.72, 1.58, 9.1], [-1.58, 7.88, 11.36], [0.0, 6.3, 11.36], [-3.15, 6.3, 13.6], [-1.57, 7.88, 13.56], [-1.59, 7.87, 15.79], [-3.15, 6.31, 15.81], [-3.17, 6.29, 17.96], [-1.56, 7.88, 18.06], [-7.87, 4.73, 7.05], [0.0, 3.15, 6.82], [-9.45, 3.15, 9.18], [-7.88, 4.73, 9.1], [-7.88, 4.73, 11.36], [-6.3, 3.15, 11.36], [3.15, 6.31, 13.6], [-7.88, 4.73, 13.55], [-7.87, 4.71, 15.78], [-9.45, 3.15, 15.81], [-9.43, 3.17, 17.96], [-7.88, 4.73, 18.04], [1.58, 4.73, 7.05], [0.0, 6.3, 6.82], [0.0, 3.15, 9.18], [1.58, 4.73, 9.1], [1.58, 4.73, 11.36], [-6.3, 6.3, 11.36], [-0.0, 3.15, 13.61], [1.57, 4.73, 13.56], [1.59, 4.73, 15.79], [-0.0, 3.15, 15.83], [-0.03, 3.16, 17.91], [1.56, 4.73, 18.06], [-1.57, 1.58, 7.05], [-3.15, 3.15, 6.82], [0.0, 6.3, 9.18], [-1.57, 1.58, 9.1], [-1.58, 1.58, 11.36], [3.15, 6.3, 11.36], [-0.0, 6.3, 13.61], [-1.58, 1.58, 13.56], [-1.58, 1.56, 15.78], [-0.0, 6.3, 15.84], [0.0, 6.3, 18.0], [-1.57, 1.58, 18.07], [-5.78, 7.21, 31.53], [0.14, 4.0, 31.49], [-2.04, 7.2, 31.02], [-5.92, 5.3, 29.58], [1.85, 5.1, 29.53], [-1.38, 4.88, 29.48], [-3.69, 6.13, 28.08], [-7.46, 6.2, 27.59], [0.05, 6.12, 27.54], [-2.08, 7.33, 24.79], [-5.6, 7.25, 24.77], [0.08, 4.18, 24.29], [-2.16, 5.36, 22.89], [-5.39, 5.21, 22.81], [2.3, 5.03, 22.79], [0.03, 6.22, 21.21], [-3.65, 6.28, 20.88], [-7.15, 6.25, 20.86], [-7.36, 4.06, 31.53], [-1.44, 0.85, 31.49], [-3.62, 4.05, 31.02], [-4.34, 8.45, 29.58], [0.28, 1.95, 29.53], [-2.96, 1.73, 29.48], [-5.26, 2.97, 28.08], [-9.04, 3.05, 27.59], [-1.52, 2.97, 27.54], [-3.65, 4.15, 24.8], [-7.16, 4.1, 24.72], [-1.51, 1.05, 24.26], [-3.77, 2.22, 22.82], [-3.92, 8.32, 22.8], [0.74, 1.9, 22.75], [-1.54, 3.1, 21.26], [-5.39, 3.17, 20.88], [-8.9, 3.11, 20.86]], "largest_force_eV_per_A": 0.059}, "run_times": ["structure search with the learned potential PET-MAD and D3 (120 atoms): 199 s on 16 vCPUs (AMD EPYC).", "r²SCAN+rVV10 relaxation of a slab in our DFT code, 3 runs (36 to 120 atoms): 40 to 187 s each on 16 vCPUs (AMD EPYC, Intel Xeon).", "r²SCAN+rVV10 single point of a slab in our DFT code, 3 runs (36 to 120 atoms): 49 to 295 s each on 16 vCPUs (AMD EPYC, Intel Xeon)."]}